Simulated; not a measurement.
{"material": "amorphous Zn₇₄Al₂₆ oxide", "family": "amorphous oxide semiconductors", "design": {"base": "Zn", "second": "Al", "second_percent": 26, "third": null, "third_percent": 0, "fourth": null, "fourth_percent": 0}, "nominal_atomic_percent": {"Al": 12.21, "O": 53.05, "Zn": 34.74}, "method": "One cell of this glass, which learned potentials quenched from the melt and DFT then relaxed. One cell's values scatter about the glass's. Springs kept the hot anions from pairing. So fast a quench leaves more disorder than a real glass has, and the composition may really crystallise or unmix. VASP then calculated the cells in r²SCAN+rVV10 at one k-point, without spin. A cell counts as relaxed if no force is over 0.15 eV/Å. A learned potential proposes how the ions follow a strain or a field, and directions in which it slides are pinned. That can leave one cell's modulus a fifth too high. The moduli are Voigt's averages, an upper bound. Neighbours are counted within 1.32 times the cation's usual distance to its three nearest anions, and their means are over the cations. The mean bond length averages each kind of bond's median. The formation energy is from the elements' crystals and molecules, whose runs had their own cutoff and k-meshes, with no correction. The electrons' responses are plain r²SCAN's. ε∞ is from our DFT code, by perturbation theory on a 3×3×3 mesh, with the cells as VASP had relaxed them. The ions' part of κ is VASP's, with Born charges from a finite field at one k-point. The spectrum is VASP's, of independent electrons on a 3×3×3 mesh, with the empty bands raised by HSE06's shift. Tauc's line is fitted where α is 30,000 to 200,000 per cm, and no gap is given where it ends well below the cells' lowest transitions. The index is at 633 nm, from our DFT code's ε∞, with that spectrum's dispersion.", "check_against_measurements": {"summary": "Against measurements on dense films and bulk glasses of oxides and oxynitrides, this method's mean error, and its root-mean-square error in a change, were: density 1% low and 5% (45 cases); Young's modulus 18% low and 21% (29 cases); index 1% high and 3% (34 cases); dielectric constant κ 3% low and 37% (76 cases); Tauc gap 13% low and 23% (31 cases, and 1 with no value). Over amorphous materials of all sorts, they were 1% high and 2% for 50 bond lengths, and 1% high and 13% for 53 coordination numbers. No formation energy or thermal conductivity was compared. Those cases had ε∞ from VASP's finite field at one k-point, so the index and κ with our DFT code's ε∞ haven't been compared with measurements.", "properties": {"density": {"bar": "met", "least_change_taken_as_resolved": "12%"}, "Young's modulus": {"bar": "missed, with an error in a change of 21% (23% among films), against a bar of 11% and 64% for predicting no change", "least_change_taken_as_resolved": "26%"}, "refractive index": {"bar": "missed, with an error in a change of 4.1% among films, against a bar of 3.5% and 19% for predicting no change", "least_change_taken_as_resolved": "7%"}, "dielectric constant κ": {"bar": "missed, with an error in a change of 37% (45% among films), against a bar of 15% and 90% for predicting no change", "least_change_taken_as_resolved": "57%"}, "mean bond length": {"bar": "missed, with an error in a change of 2.7% among films, against a bar of 2% and 22% for predicting no change", "least_change_taken_as_resolved": "4%"}, "mean coordination number": {"bar": "missed, with an error in a change of 13% (15% among films), against a bar of 10% and 69% for predicting no change", "least_change_taken_as_resolved": "17%"}}}, "atoms_in_the_cell": {"Al": 12, "O": 52, "Zn": 34}, "density_g_per_cm3": 4.712, "youngs_modulus_gpa": 97.491, "mean_coordination": 4.065, "mean_bond_length_angstrom": 1.924, "formation_energy_ev_per_atom": -2.054, "static_dielectric_constant": 10.963, "refractive_index": 1.907, "bulk_modulus_gpa": 94.236, "shear_modulus_gpa": 36.718, "electronic_dielectric_constant": 3.515, "hse06_gap_between_levels_at_gamma_ev": 3.361, "failures": [], "structure_from_the_learned_potential": {"cubic_cell_side_angstrom": 10.623, "positions_angstrom": {"Al": [[4.235, 10.248, 1.568], [7.39, 1.733, 7.271], [2.955, 7.396, 6.913], [8.373, 3.467, 2.425], [5.72, 6.712, 5.457], [0.66, 6.981, 3.497], [5.783, 2.361, 1.339], [4.42, 7.037, 0.744], [0.501, 5.777, 6.694], [4.552, 3.115, 8.298], [2.112, 1.635, 8.932], [9.52, 5.91, 9.383]], "O": [[5.145, 4.756, 8.542], [8.15, 10.325, 3.87], [9.532, 3.465, 3.751], [3.385, 10.455, 5.614], [5.111, 1.758, 4.496], [3.185, 2.949, 9.44], [6.921, 0.233, 6.392], [0.584, 1.702, 9.795], [2.909, 0.075, 9.186], [7.26, 3.352, 6.473], [1.195, 7.911, 10.18], [0.247, 4.101, 6.427], [0.471, 10.549, 4.521], [9.622, 9.723, 8.881], [10.594, 10.219, 1.394], [2.213, 5.832, 7.25], [3.265, 5.766, 0.174], [7.57, 5.058, 2.121], [5.55, 5.127, 4.759], [6.203, 3.21, 10.521], [3.962, 8.748, 0.688], [1.899, 8.297, 3.589], [3.868, 3.209, 6.683], [6.533, 6.737, 7.027], [8.123, 4.833, 9.167], [1.658, 8.615, 6.994], [7.541, 8.596, 1.626], [9.343, 9.032, 6.22], [0.491, 6.73, 5.224], [9.054, 7.2, 10.535], [9.996, 6.542, 7.808], [1.553, 3.031, 1.468], [3.752, 7.681, 8.465], [9.201, 2.993, 0.959], [9.204, 1.585, 6.69], [9.708, 7.776, 3.114], [5.552, 1.678, 8.024], [2.007, 2.789, 4.346], [4.988, 9.813, 3.121], [7.059, 2.267, 2.533], [6.778, 7.613, 4.431], [4.896, 6.714, 2.356], [6.636, 9.313, 8.955], [7.957, 1.43, 8.963], [5.333, 0.742, 0.73], [4.501, 3.366, 2.066], [0.343, 5.13, 9.956], [5.874, 6.896, 10.326], [1.612, 1.477, 7.237], [2.76, 0.497, 2.091], [0.939, 5.672, 2.412], [4.129, 7.536, 5.63]], "Zn": [[5.026, 0.676, 6.183], [5.399, 3.419, 5.461], [3.168, 3.811, 0.686], [3.532, 2.165, 3.335], [8.099, 2.991, 10.049], [0.607, 8.778, 5.352], [6.062, 8.211, 2.786], [6.122, 0.525, 9.546], [9.901, 1.002, 8.492], [1.302, 9.936, 2.819], [6.343, 5.068, 10.208], [5.708, 5.051, 2.856], [0.763, 3.795, 3.14], [0.192, 3.467, 0.102], [6.992, 4.958, 7.52], [5.658, 7.661, 8.435], [3.369, 5.623, 8.842], [9.312, 3.28, 5.655], [8.46, 8.309, 4.671], [7.382, 8.281, 10.397], [1.792, 1.084, 5.255], [9.287, 0.313, 5.279], [2.755, 8.879, 9.778], [8.982, 9.709, 2.296], [10.54, 8.371, 7.924], [3.672, 8.934, 4.329], [1.309, 6.273, 0.588], [6.536, 0.694, 3.745], [8.502, 6.739, 1.896], [10.261, 8.926, 10.562], [7.945, 9.541, 7.525], [2.601, 10.284, 7.345], [2.045, 3.451, 6.287], [1.098, 1.184, 1.053]]}}, "structure_relaxed_by_dft": {"cubic_cell_side_angstrom": 10.599, "positions_angstrom": {"Al": [[4.22, 10.227, 1.567], [7.376, 1.721, 7.256], [2.941, 7.372, 6.892], [8.352, 3.456, 2.423], [5.721, 6.702, 5.443], [0.666, 6.95, 3.484], [5.77, 2.356, 1.337], [4.404, 7.021, 0.75], [0.483, 5.757, 6.681], [4.556, 3.114, 8.292], [2.108, 1.644, 8.912], [9.497, 5.891, 9.353]], "O": [[5.144, 4.755, 8.524], [8.135, 10.305, 3.869], [9.5, 3.458, 3.753], [3.373, 10.422, 5.606], [5.086, 1.754, 4.489], [3.177, 2.96, 9.419], [6.902, 0.228, 6.369], [0.582, 1.713, 9.771], [2.924, 0.094, 9.181], [7.248, 3.34, 6.463], [1.18, 7.901, 10.15], [0.229, 4.078, 6.438], [0.48, 10.535, 4.488], [9.587, 9.697, 8.857], [10.571, 10.201, 1.38], [2.197, 5.808, 7.23], [3.256, 5.754, 0.178], [7.553, 5.043, 2.092], [5.561, 5.117, 4.747], [6.183, 3.197, 10.49], [3.939, 8.727, 0.699], [1.907, 8.261, 3.574], [3.857, 3.209, 6.682], [6.545, 6.743, 7.007], [8.105, 4.811, 9.154], [1.649, 8.59, 6.971], [7.538, 8.595, 1.608], [9.342, 9.014, 6.2], [0.497, 6.697, 5.207], [9.027, 7.169, 10.506], [9.947, 6.526, 7.777], [1.552, 3.018, 1.471], [3.724, 7.665, 8.446], [9.191, 2.965, 0.968], [9.183, 1.575, 6.684], [9.699, 7.753, 3.098], [5.541, 1.673, 8.0], [2.01, 2.794, 4.348], [4.978, 9.798, 3.116], [7.04, 2.262, 2.534], [6.772, 7.603, 4.414], [4.874, 6.702, 2.366], [6.605, 9.288, 8.924], [7.936, 1.41, 8.947], [5.321, 0.739, 0.735], [4.495, 3.366, 2.063], [0.359, 5.121, 9.902], [5.854, 6.883, 10.315], [1.6, 1.459, 7.226], [2.751, 0.5, 2.087], [0.94, 5.644, 2.395], [4.129, 7.508, 5.623]], "Zn": [[5.005, 0.677, 6.176], [5.379, 3.412, 5.449], [3.155, 3.811, 0.691], [3.516, 2.154, 3.32], [8.088, 2.97, 10.026], [0.622, 8.766, 5.316], [6.059, 8.202, 2.766], [6.1, 0.516, 9.524], [9.891, 0.999, 8.469], [1.307, 9.893, 2.794], [6.344, 5.062, 10.21], [5.682, 5.026, 2.838], [0.757, 3.772, 3.144], [0.195, 3.476, 0.107], [6.976, 4.955, 7.502], [5.627, 7.645, 8.408], [3.352, 5.594, 8.824], [9.26, 3.285, 5.656], [8.458, 8.288, 4.66], [7.359, 8.264, 10.359], [1.791, 1.089, 5.254], [9.285, 0.323, 5.263], [2.738, 8.874, 9.762], [8.969, 9.71, 2.299], [10.508, 8.352, 7.892], [3.674, 8.907, 4.317], [1.3, 6.269, 0.581], [6.516, 0.683, 3.746], [8.483, 6.727, 1.88], [10.216, 8.906, 10.541], [7.926, 9.521, 7.5], [2.609, 10.246, 7.344], [2.042, 3.467, 6.281], [1.081, 1.184, 1.049]]}}, "run_times": ["r²SCAN response to a field in our DFT code, 4 runs (98 to 100 atoms): 22 to 29 s each on one H100."]}